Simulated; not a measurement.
{"molecule": "RuO2I2", "what": "How diiododioxoruthenium ionises, takes up an electron and breaks into ions, in the gas", "formula": "I2O2Ru", "about": "Each species is calculated as one molecule in vacuum, in its lowest form found. Molecules are chosen to fill series, and some have never been made.", "series": ["The ions of MO2I2, in the gas", "The ions of RuO2X2, in the gas", "The ions of RuOₙI2, in the gas", "The ions of RuO2Iₙ, in the gas", "Ions by the loss of O from MO2I2, in the gas", "Ions by the loss of O from RuO2X2, in the gas", "Ions by the loss of O from RuO2Iₙ, in the gas", "Ions by the loss of I from MO2I2, in the gas", "Ions by the loss of X from RuO2X2, in the gas", "Ions by the loss of I from RuOₙI2, in the gas"], "method": {"program": "PySCF 2.15.1, with density fitting. Our own code converges most of its orbitals, by direct minimisation, moves the atoms, and does some of its sums in a faster order.", "structures": "Relaxed in ωB97X-D3(BJ) and def2-TZVP (def2-SVP on C and H past 12 atoms), with core potentials beyond Kr, and with diffuse s and p functions for an anion. Differences of its forces gave the harmonic vibrations. Hirshfeld's charges and spins rest on spherical, spin-restricted Hartree–Fock atoms in their ground configurations, with fractional fillings.", "search": "A neutral's shapes, conformers and spins were searched with the learned potential OrbMol-v2, and then with DFT. Each ion was relaxed in its likely spins, first in def2-SVP, from the neutral's structure, from forms that the potential proposed and, with up to 8 atoms, from stretched and bent ones. It's the lowest form that any start reached, even if its bonds changed. Other isomers weren't searched for, and may lie lower.", "energies": "Differences of single points on those structures, with all electrons and scalar relativity (X2C), in x2c-TZVPPall with diffuse s, p and d functions (on H, x2c-TZVPall with a diffuse s). Each electronic state is the lowest found in ωB97X-D3(BJ), and the other methods start from it. Open shells are unrestricted, and so is a singlet where that was found to lower it. The main method is ωB97M-V, whose VV10 term is added after convergence, and B2GP-PLYP is a double hybrid. Each species has the spin that is lowest in ωB97M-V, unless all three other functionals put another lower. PBE0, and r²SCAN more so, tend to spread a hole or an extra electron too widely, which makes such ions too stable. An anion counts only if it holds its electron, in ωB97M-V and at its own structure, since the energy of one that doesn't depends on the basis.", "CCSD(T)": "On BHandHLYP's determinant of the same state, in x2c-QZVPPall with diffuse s to f functions (on H, x2c-TZVPPall with diffuse s and p). The empty orbitals are cut to the natural ones with fillings over about 10⁻⁴, and MP2 adds the rest. The valence is correlated, with the outer core of groups 1 to 12 and the filled d shell of groups 13 and 14. It isn't extrapolated to a complete basis.", "shared_terms": "Every method's value includes the same spin–orbit shift, from two-component X2C with Boettger's screening, in a split-valence basis, with 30% exact and 70% non-collinear Slater exchange, whose spin part is scaled where a transition metal's spin would otherwise change. In tests that scaling itself lowered a state by up to 0.14 eV (2% of an ionisation energy), and which states had it isn't recorded. The shift can also miss much of a degenerate level's lowering, which matters most in small radicals of heavy metals. Adiabatic values and thresholds are for 0 K, with the same unscaled zero-point energies. Vertical ones have none. An affinity is positive where the anion lies below the neutral."}, "checks_against_measurements": ["On 24 measured vertical ionisation energies of transition metals' compounds (d⁰ and d¹⁰ halides and oxides, metallocenes and two carbonyls), ωB97M-V is off by a mean of 0.22 eV (2.3%), which passes the limit of 5% that was set beforehand, as do its trends. It had no case like this one, so this counts as unchecked.", "On 23 measured adiabatic ionisation energies of transition metals' compounds (small oxides, carbonyls, Cp compounds and three monofluorides), ωB97M-V is off by a mean of 0.22 eV (2.9%), which passes the limit of 5% that was set beforehand, as do its trends. It had no case like this one, so this counts as unchecked.", "On 36 measured adiabatic electron affinities of transition metals' compounds (mostly oxides and carbonyls, with only two halides), ωB97M-V is off by a mean of 0.20 eV (9.8%), which passes the limit of 12% that was set beforehand, as do its trends. It had no case like this one, so this counts as unchecked.", "On 14 measured vertical detachment energies (two thirds of them of metal halides' closed-shell anions), ωB97M-V is off by a mean of 0.13 eV (2.7%), but that is too few to judge. It gave no value for 1 more. Its mean signed error is -2.0%, and its largest is 0.22 eV. Its differences between related molecules are 17% off, and 5 of the 5 that are clearly not zero have the right sign. The other methods' mean errors are PBE0-D3(BJ) 11.1% on 14, r²SCAN-D4 15.0% on 14, B2GP-PLYP-D3(BJ) 5.4% on 14, CCSD(T) 1.2% on 14.", "On 16 measured thresholds of dissociative ionisation (of halomethanes, three hydrides and three carbonyls), ωB97M-V is off by a mean of 0.25 eV (2.1%), which passes the limit of 3% that was set beforehand, as do its trends. It had no case like this one, so this counts as unchecked.", "Vertical affinities and the other thresholds have no check of their own."], "check_of_the_search": "120 of these molecules, of up to 25 atoms, were drawn at random and calculated again from other starts, with twice the search. Of 63 main-group ones, 59 kept their ionisation energies and adiabatic affinity within 0.05 eV (about 0.5% of an ionisation energy), and in 1 a value changed by over 0.2 eV or only one search found the ion. Of 57 with a transition metal, 54 kept their ionisation energies and adiabatic affinity within 0.05 eV (about 0.5% of an ionisation energy), and in none a value changed by over 0.2 eV or only one search found the ion.", "check_in_a_second_code": "Psi4 1.11 repeated ωB97M-V's single points for 56 small molecules drawn at random, from its own first guess and with no search for the electronic state. Of 99 adiabatic ionisation energies and affinities, 88 agree within 0.02 eV (about 0.2% of an ionisation energy, or 1% of an affinity), and 9 differ by over 0.1 eV. In 8 of those Psi4's total energies are the higher, as they would be if it stopped in a higher state. The median difference is 0.3 meV. ", "doubts": ["ωB97X-D3(BJ)'s bonds from iodine to heavy atoms are often 1 to 2% shorter than PBE0-D3(BJ)'s, and probably too short and stiff. We estimate that this lowers every method's vertical affinity and detachment energy by about 0.05 eV for each iodine, and by up to 0.3 eV (10 to 17%) in SnI4.", "Some of these results are doubtful; see the notes after them."], "ionisation": {"vertical_ionisation_energy": {"eV": {"ωB97M-V": 9.53, "PBE0-D3(BJ)": 9.36, "r²SCAN-D4": 8.96, "B2GP-PLYP-D3(BJ)": 10.21, "CCSD(T)": 9.46}, "agreement": "They agree on its sign, and span 1.25 eV (13% of ωB97M-V's).", "of_which_eV": {"spin–orbit": -0.18}}, "adiabatic_ionisation_energy": {"the_ion_is": "rearranged", "eV": {"ωB97M-V": 9.3, "PBE0-D3(BJ)": 9.16, "r²SCAN-D4": 9.14, "B2GP-PLYP-D3(BJ)": 9.2, "CCSD(T)": 9.24}, "agreement": "They agree on its sign, and span 0.16 eV (2% of ωB97M-V's).", "of_which_eV": {"zero-point": 0.0, "spin–orbit": -0.04}}, "the_ion's_relaxation_from_the_neutral's_structure_in_ωB97M-V_eV": -0.37, "the_orbital_that_is_emptied_in_ωB97M-V": {"percent_on": {"I 5p": 88, "Ru 4d": 7, "O 2p": 4}, "rms_radius_Å": 1.9, "without_that_electron_it_is_a": "doublet"}, "notes": ["RuO2I2⁺ has 1 new I–I contact at a bonding distance (2.94 Å).", "A spectrum is unlikely to show the adiabatic value, since that form is so unlike the neutral, and a barrier may lie between them.", "In the search's def2-SVP, the lowest form with the neutral's bonds is a doublet 0.4 eV higher, which may not be a minimum."]}, "attachment": {"vertical_electron_affinity": {"eV": {"ωB97M-V": 3.0, "PBE0-D3(BJ)": 2.84, "r²SCAN-D4": 2.59, "B2GP-PLYP-D3(BJ)": 2.24, "CCSD(T)": 2.55}, "agreement": "They agree on its sign, and span 0.76 eV (25% of ωB97M-V's).", "of_which_eV": {"spin–orbit": -0.04}}, "adiabatic_electron_affinity": {"eV": {"ωB97M-V": 3.46, "PBE0-D3(BJ)": 3.31, "r²SCAN-D4": 3.17, "B2GP-PLYP-D3(BJ)": 2.73, "CCSD(T)": 3.12}, "agreement": "They agree on its sign, and span 0.73 eV (21% of ωB97M-V's).", "of_which_eV": {"zero-point": 0.04, "spin–orbit": -0.05}}, "anion's_vertical_detachment_energy": {"eV": {"ωB97M-V": 3.66, "PBE0-D3(BJ)": 3.46, "r²SCAN-D4": 3.16, "B2GP-PLYP-D3(BJ)": 2.63, "CCSD(T)": 3.1}, "agreement": "They agree on its sign, and span 1.03 eV (28% of ωB97M-V's).", "of_which_eV": {"spin–orbit": -0.07}}, "the_ion's_relaxation_from_the_neutral's_structure_in_ωB97M-V_eV": -0.42, "the_extra_electron's_orbital_in_the_relaxed_anion_in_ωB97M-V": {"percent_on": {"Ru 4d": 47, "O 2p": 47, "I 5p": 4}, "rms_radius_Å": 1.6, "without_that_electron_it_is_a": "singlet"}}, "breaking": {"a_threshold_is": "The least energy that an electron has to bring, for two parts at rest in their lowest forms. An ion can appear later than that, since no barrier or rate of breaking is calculated, and attachment happens only at the molecule's resonances, which aren't calculated either. A negative threshold means that the step gives out energy. To break a bond into neutrals or an ion pair, an electron usually has to excite the molecule first, which can take several eV more than the energy given. Only the breaks that are listed were calculated, and another, such as one within a ligand or the loss of H2 or HX, may need less.", "breaks": [{"parts": [{"species": "RuOI2", "name": "diiodooxoruthenium", "spins": {"RuOI2": "singlet", "RuOI2⁺": "doublet", "RuOI2⁻": "doublet"}, "in_ωB97M-V_eV": {"adiabatic ionisation energy": 9.05, "adiabatic electron affinity": 3.31}}, {"species": "O", "name": "oxygen atom", "spins": {"O": "triplet", "O⁺": "quartet", "O⁻": "doublet"}, "in_ωB97M-V_eV": {"adiabatic ionisation energy": 13.79, "adiabatic electron affinity": 1.47}}], "thresholds": [{"bond dissociation energy at 0 K": "RuO2I2 → RuOI2 + O", "eV": {"ωB97M-V": 3.81, "PBE0-D3(BJ)": 3.97, "r²SCAN-D4": 4.54, "B2GP-PLYP-D3(BJ)": 4.57, "CCSD(T)": 4.27}, "agreement": "They agree on its sign, and span 0.76 eV (20% of ωB97M-V's).", "of_which_eV": {"zero-point": -0.1, "spin–orbit": 0.01}}, {"dissociative ionisation": "e⁻ + RuO2I2 → RuOI2⁺ + O + 2 e⁻", "eV": {"ωB97M-V": 12.87, "PBE0-D3(BJ)": 12.75, "r²SCAN-D4": 13.07, "B2GP-PLYP-D3(BJ)": 13.13, "CCSD(T)": 13.05}, "agreement": "They agree on its sign, and span 0.38 eV (3% of ωB97M-V's).", "of_which_eV": {"zero-point": -0.09, "spin–orbit": -0.05}, "dissociation_energy_of_RuO2I2⁺_into_these_in_ωB97M-V_eV": 3.57}, {"dissociative ionisation": "e⁻ + RuO2I2 → RuOI2 + O⁺ + 2 e⁻", "eV": {"ωB97M-V": 17.6, "PBE0-D3(BJ)": 17.8, "r²SCAN-D4": 18.23, "B2GP-PLYP-D3(BJ)": 18.21, "CCSD(T)": 17.77}, "agreement": "They agree on its sign, and span 0.63 eV (4% of ωB97M-V's).", "of_which_eV": {"zero-point": -0.1, "spin–orbit": 0.01}, "dissociation_energy_of_RuO2I2⁺_into_these_in_ωB97M-V_eV": 8.3}, {"dissociative attachment": "e⁻ + RuO2I2 → RuOI2⁻ + O", "eV": {"ωB97M-V": 0.5, "PBE0-D3(BJ)": 0.89, "r²SCAN-D4": 1.65, "B2GP-PLYP-D3(BJ)": 1.74, "CCSD(T)": 1.23}, "agreement": "They agree on its sign, and span 1.24 eV (248% of ωB97M-V's).", "of_which_eV": {"zero-point": -0.11, "spin–orbit": 0.05}, "dissociation_energy_of_RuO2I2⁻_into_these_in_ωB97M-V_eV": 3.96}, {"dissociative attachment": "e⁻ + RuO2I2 → RuOI2 + O⁻", "eV": {"ωB97M-V": 2.34, "PBE0-D3(BJ)": 2.6, "r²SCAN-D4": 3.05, "B2GP-PLYP-D3(BJ)": 3.19, "CCSD(T)": 2.87}, "agreement": "They agree on its sign, and span 0.85 eV (36% of ωB97M-V's).", "of_which_eV": {"zero-point": -0.1, "spin–orbit": 0.01}, "dissociation_energy_of_RuO2I2⁻_into_these_in_ωB97M-V_eV": 5.8}, {"ion pair": "e⁻ + RuO2I2 → RuOI2⁺ + O⁻ + e⁻", "eV": {"ωB97M-V": 11.4, "PBE0-D3(BJ)": 11.38, "r²SCAN-D4": 11.58, "B2GP-PLYP-D3(BJ)": 11.75, "CCSD(T)": 11.65}, "agreement": "They agree on its sign, and span 0.37 eV (3% of ωB97M-V's).", "of_which_eV": {"zero-point": -0.09, "spin–orbit": -0.05}}]}, {"parts": [{"species": "RuO2I", "name": "iododioxoruthenium", "spins": {"RuO2I": "doublet", "RuO2I⁺": "triplet", "RuO2I⁻": "singlet"}, "in_ωB97M-V_eV": {"adiabatic ionisation energy": 9.83, "adiabatic electron affinity": 3.61}}, {"species": "I", "name": "iodine atom", "spins": {"I": "doublet", "I⁺": "triplet", "I⁻": "singlet"}, "in_ωB97M-V_eV": {"adiabatic ionisation energy": 10.32, "adiabatic electron affinity": 2.92}}], "thresholds": [{"bond dissociation energy at 0 K": "RuO2I2 → RuO2I + I", "eV": {"ωB97M-V": 1.41, "PBE0-D3(BJ)": 1.63, "r²SCAN-D4": 1.7, "B2GP-PLYP-D3(BJ)": 1.89, "CCSD(T)": 1.57}, "agreement": "They agree on its sign, and span 0.48 eV (34% of ωB97M-V's).", "of_which_eV": {"zero-point": -0.04, "spin–orbit": -0.26}}, {"dissociative ionisation": "e⁻ + RuO2I2 → RuO2I⁺ + I + 2 e⁻", "eV": {"ωB97M-V": 11.25, "PBE0-D3(BJ)": 11.34, "r²SCAN-D4": 11.26, "B2GP-PLYP-D3(BJ)": 11.61, "CCSD(T)": 11.3}, "agreement": "They agree on its sign, and span 0.36 eV (3% of ωB97M-V's).", "of_which_eV": {"zero-point": -0.04, "spin–orbit": -0.34}, "dissociation_energy_of_RuO2I2⁺_into_these_in_ωB97M-V_eV": 1.95}, {"dissociative ionisation": "e⁻ + RuO2I2 → RuO2I + I⁺ + 2 e⁻", "eV": {"ωB97M-V": 11.74, "PBE0-D3(BJ)": 11.99, "r²SCAN-D4": 12.09, "B2GP-PLYP-D3(BJ)": 12.15, "CCSD(T)": 11.83}, "agreement": "They agree on its sign, and span 0.41 eV (3% of ωB97M-V's).", "of_which_eV": {"zero-point": -0.04, "spin–orbit": -0.47}, "dissociation_energy_of_RuO2I2⁺_into_these_in_ωB97M-V_eV": 2.44}, {"dissociative attachment": "e⁻ + RuO2I2 → RuO2I⁻ + I", "eV": {"ωB97M-V": -2.2, "PBE0-D3(BJ)": -1.71, "r²SCAN-D4": -1.37, "B2GP-PLYP-D3(BJ)": -1.3, "CCSD(T)": -1.83}, "agreement": "They agree on its sign, and span 0.90 eV (41% of ωB97M-V's).", "of_which_eV": {"zero-point": -0.05, "spin–orbit": -0.23}, "dissociation_energy_of_RuO2I2⁻_into_these_in_ωB97M-V_eV": 1.27}, {"dissociative attachment": "e⁻ + RuO2I2 → RuO2I + I⁻", "eV": {"ωB97M-V": -1.51, "PBE0-D3(BJ)": -1.34, "r²SCAN-D4": -1.3, "B2GP-PLYP-D3(BJ)": -1.03, "CCSD(T)": -1.37}, "agreement": "They agree on its sign, and span 0.48 eV (32% of ωB97M-V's).", "of_which_eV": {"zero-point": -0.04, "spin–orbit": 0.05}, "dissociation_energy_of_RuO2I2⁻_into_these_in_ωB97M-V_eV": 1.95}, {"ion pair": "e⁻ + RuO2I2 → RuO2I⁻ + I⁺ + e⁻", "eV": {"ωB97M-V": 8.13, "PBE0-D3(BJ)": 8.65, "r²SCAN-D4": 9.02, "B2GP-PLYP-D3(BJ)": 8.96, "CCSD(T)": 8.42}, "agreement": "They agree on its sign, and span 0.89 eV (11% of ωB97M-V's).", "of_which_eV": {"zero-point": -0.05, "spin–orbit": -0.44}}]}], "notes": ["In ωB97M-V the lowest dissociative ionisation here is e⁻ + RuO2I2 → RuO2I⁺ + I + 2 e⁻, at 11.25 eV. It's the lowest in the other methods too.", "In ωB97M-V the lowest dissociative attachment here is e⁻ + RuO2I2 → RuO2I⁻ + I, at -2.20 eV. It's the lowest in the other methods too."]}, "structures": [{"species": "RuO2I2", "spin": "singlet", "spins_relaxed": ["singlet", "triplet"], "starts_relaxed": {"by the learned potential": 22, "by DFT": 10}, "in_ωB97X-D3(BJ)": {"parts": [{"part": "Ru", "count": 1, "Hirshfeld_charge_e": 0.63}, {"part": "O", "count": 2, "distances_Å": {"Ru–O": 1.642}, "Hirshfeld_charge_e": -0.26}, {"part": "I", "count": 2, "distances_Å": {"Ru–I": 2.529}, "Hirshfeld_charge_e": -0.06}], "angles_degrees": {"I–Ru–I": [90], "I–Ru–O": [107], "O–Ru–O": [132]}, "zero_point_energy_eV": 0.221, "harmonic_wavenumbers_cm⁻¹": "76 159 171 180 231 280 354 1040 1073", "atoms_Å": "Ru 0.000 0.000 0.000; O 0.626 -1.393 -0.604; O -1.534 0.436 0.394; I 0.970 1.889 -1.374; I 1.474 0.674 1.942"}}, {"species": "RuO2I2⁺", "spin": "doublet", "⟨S²⟩_in_ωB97M-V": 0.76, "starts_relaxed": {"by the learned potential": 22, "by DFT": 9}, "in_ωB97X-D3(BJ)": {"parts": [{"part": "Ru", "count": 1, "Hirshfeld_charge_e": 0.71, "Hirshfeld_spin": 0.07}, {"part": "O", "count": 2, "distances_Å": {"Ru–O": 1.632}, "Hirshfeld_charge_e": -0.18, "Hirshfeld_spin": 0.04}, {"part": "I", "count": 2, "distances_Å": {"Ru–I": 2.552}, "Hirshfeld_charge_e": 0.32, "Hirshfeld_spin": 0.43}], "angles_degrees": {"I–Ru–I": [70], "I–Ru–O": [109], "O–Ru–O": [132]}, "zero_point_energy_eV": 0.221, "harmonic_wavenumbers_cm⁻¹": "127 131 156 158 235 242 354 1055 1106", "atoms_Å": "Ru 0.000 0.000 0.000; O 0.612 -1.341 -0.700; O -1.531 0.471 0.313; I 1.381 2.027 -0.705; I 1.517 0.711 1.924"}}, {"species": "RuO2I2⁻", "spin": "doublet", "⟨S²⟩_in_ωB97M-V": 0.78, "spins_relaxed": ["doublet", "quartet"], "electronic_energies_of_other_low_spins_over_this_one_eV": {"quartet": {"ωB97M-V": 0.3, "PBE0-D3(BJ)": 0.19, "r²SCAN-D4": 0.14, "B2GP-PLYP-D3(BJ)": 0.29}}, "starts_relaxed": {"by the learned potential": 26, "by DFT": 17}, "in_ωB97X-D3(BJ)": {"parts": [{"part": "Ru", "count": 1, "Hirshfeld_charge_e": 0.45, "Hirshfeld_spin": 0.47}, {"part": "O", "count": 2, "distances_Å": {"Ru–O": 1.695}, "Hirshfeld_charge_e": -0.42, "Hirshfeld_spin": 0.31}, {"part": "I", "count": 2, "distances_Å": {"Ru–I": 2.572}, "Hirshfeld_charge_e": -0.31, "Hirshfeld_spin": -0.03}], "angles_degrees": {"I–Ru–I": [94], "I–Ru–O": [109, 110], "O–Ru–O": [121]}, "zero_point_energy_eV": 0.179, "harmonic_wavenumbers_cm⁻¹": "30 66 104 129 202 259 341 775 986", "atoms_Å": "Ru 0.000 0.000 0.000; O 0.576 -1.475 -0.606; O -1.641 0.233 0.344; I 0.857 1.912 -1.493; I 1.426 0.687 2.028"}}], "notes_on_the_results": {"doubts": ["ωB97M-V is 0.73 eV from CCSD(T) for e⁻ + RuO2I2 → RuOI2⁻ + O (and over 0.35 eV for the vertical electron affinity, the anion's vertical detachment energy and 3 more thresholds), so the main value is unsure.", "CCSD(T) is unsure, since its triples move it by 1.09 eV for e⁻ + RuO2I2 → RuOI2⁻ + O (and over 0.6 eV for 3 more thresholds).", "The double hybrid lies 0.68 eV outside the other functionals' range for the vertical ionisation energy. Either side may be wrong, as where one determinant describes a species badly.", "The spin–orbit shift, which is only rough for a transition metal's ions, is 0.47 eV for e⁻ + RuO2I2 → RuO2I + I⁺ + 2 e⁻ (and over 0.3 eV for 2 more thresholds).", "The methods disagree on the spin of RuOI2: the triplet is lower in r²SCAN-D4, by up to 0.02 eV. The relaxed RuOI2 is taken as the singlet in every method.", "The singlet of RuO2I⁺ lies too close to its triplet to be sure of its spin.", "In the reference determinant of B2GP-PLYP-D3(BJ), RuO2I2⁺ at the neutral's structure is a mixture of spins (⟨S²⟩ is 1.26, against 0.75 for a pure doublet), which makes B2GP-PLYP-D3(BJ) less sure."]}, "run_times": ["search over shapes, conformers and spins, with the learned potential OrbMol-v2, 3 runs (4 to 5 atoms): 13 to 23 s each on 4 vCPUs (AMD EPYC).", "ωB97X-D3(BJ) relaxations of a neutral species, with its vibrations, and its single points in four functionals and with spin–orbit coupling, and its ions at that structure, its Hartree–Fock orbitals and its dipole in small fields, in PySCF, 2 runs (4 to 5 atoms): 1,633 to 2,113 s each on 8 vCPUs (AMD EPYC).", "CCSD(T) in a quadruple-zeta basis, in PySCF, 18 runs (4 to 5 atoms): 113 to 2,462 s each on 16 vCPUs (AMD EPYC, Intel Xeon).", "search over the ions' shapes, conformers and spins, with the learned potential OrbMol-v2, 3 runs (4 to 5 atoms): 21 to 37 s each on 4 vCPUs (AMD EPYC, Intel Xeon).", "ωB97X-D3(BJ) relaxations of a cation, with its vibrations, and its single points in four functionals and with spin–orbit coupling, in PySCF, 2 runs (4 to 5 atoms): 1,006 to 1,068 s each on 8 vCPUs (AMD EPYC).", "ωB97X-D3(BJ) relaxations of an anion, with its vibrations, and its single points in four functionals and with spin–orbit coupling, in PySCF, 2 runs (4 to 5 atoms): 1,675 to 2,262 s each on 8 vCPUs (AMD EPYC).", "ωB97X-D3(BJ) relaxations of a neutral species, with its vibrations, and its single points in four functionals and with spin–orbit coupling, and its ions at that structure, its Hartree–Fock orbitals and its dipole in small fields, in PySCF, 3 runs (1 to 4 atoms): 36 to 1,373 s each on 4 vCPUs (AMD EPYC).", "CCSD(T) in a quadruple-zeta basis, in PySCF, 6 runs (1 atoms): 5 to 45 s each on 4 vCPUs (AMD EPYC).", "ωB97X-D3(BJ) relaxations of a cation, with its vibrations, and its single points in four functionals and with spin–orbit coupling, in PySCF, 3 runs (1 to 4 atoms): 7 to 959 s each on 4 vCPUs (AMD EPYC, Intel Xeon).", "ωB97X-D3(BJ) relaxations of an anion, with its vibrations, and its single points in four functionals and with spin–orbit coupling, in PySCF, 3 runs (1 to 4 atoms): 10 to 866 s each on 4 vCPUs (AMD EPYC).", "a repeat of a neutral's Hartree–Fock orbitals, in PySCF (5 atoms): 14 s on 16 vCPUs (AMD EPYC)."]}